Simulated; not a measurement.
{"formula": "CsLiPtBr6", "space_group": "P312", "property": "spin–orbit splittings at the band edges", "method": {"name": "r²SCAN with spin–orbit coupling", "program": "dft", "known_error": "In our tests on 11 semiconductors with no atom heavier than tellurium, r²SCAN's split-off energies were typically 5% under the measured ones (in Carrier and Wei, arXiv:cond-mat/0403409), while its gaps are usually too narrow, and its spin splittings have had only one test against measurement (Sakano et al., arXiv:1205.3005)."}, "notes": ["The bands, and so the gap, were made self-consistent with spin–orbit coupling, with no atom moved.", "Coordinates of k are in the reciprocal axes of the conventional cell.", "The remaining notes are on the crystal's structure and ground state.", "In our tests on compounds of Rh, Ir, Pd, Pt or Au with oxygen or a halogen, the gap in r²SCAN+rVV10 was typically 30 to 50% narrower than HSE06's, which may itself be too wide.", "With spin–orbit coupling a gap in r²SCAN+rVV10 is usually too narrow, so it needn't be nearer the real one than the gap without."], "values": {"r²SCAN_gap_without_the_coupling_eV": 1.99, "r²SCAN_gap_with_the_coupling_eV": 1.85, "valence_top_at": "near k = (0.67, −0.33, 0.08)", "conduction_bottom_at": "near k = (0.67, −0.33, 0.08)", "valence_spin_splitting_meV": 150, "conduction_spin_splitting_meV": 19}, "structure": {"cell": {"a": 6.644, "c": 8.14}, "sites": [["Cs", "1a", 0, 0, 0], ["Li", "1d", "1/3", "2/3", 0.5], ["Pt", "1f", "2/3", "1/3", 0.5], ["Br", "6l", 0.37, 0.0215, 0.6768]], "relaxed_in": "r²SCAN+rVV10", "starting_structure": "a calculated one from the Alexandria database"}, "ground_state": {"method": "r²SCAN+rVV10", "program": "dft", "energy_above_hull_meV_per_atom": 90, "magnetic_order": "none"}, "notes_on_the_results": {"notes": ["Without the coupling, neither edge is a threefold level that lies clear of the other bands, so no split-off energy is given.", "Spins at the valence edge: the band's two branches lie 145 meV apart, with their spins along [0 0 1]. The edge is a valley away from the k-points at which time reversal makes them meet, so it has no linear coefficient. Of such points the band comes nearest to the edge at M, 97 meV lower, near which its branches part by 2αk, with α of 0.35 eV Å roughly along [0 1 0], 0.12 along [2 1 0], and next to nothing at right angles to both.", "Spins at the conduction edge: the band's two branches lie 19 meV apart, with their spins along [0 0 1]. The edge is a valley away from the k-points at which time reversal makes them meet, so it has no linear coefficient. Of such points the band comes nearest to the edge at L, 63 meV higher, near which its branches part by 2αk, with α of 0.09 eV Å roughly along [0 1 −1] and under 0.05 across it."]}, "run_times": {"this_property": ["r²SCAN single point, 2 runs (9 atoms): 7 s (48 k-points) and 15 s (150 k-points) on 4 vCPUs (Intel Xeon).", "r²SCAN single point with band energies, 3 runs (9 atoms, 48 k-points): from 19 s (bands at 51 k-points) to 52 s (bands at 69 k-points) on 4 vCPUs (Intel Xeon), summing to 98 s.", "r²SCAN+SOC single point with band energies (9 atoms, 48 k-points, with a search for the band edges over many further k-points): 24 s on 16 vCPUs (Intel Xeon).", "Together these used 14 vCPU-minutes."]}}